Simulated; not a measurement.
{"formula": "Ge3O4", "space_group": "P4_2/mbc", "property": "lattice thermal conductivity", "of": {"temperature_K": 600}, "method": {"name": "the phonons' Boltzmann equation with three-phonon, four-phonon and isotope scattering, and wave-like tunnelling between branches, on forces from r²SCAN", "program": "The DFT code, phono3py 4.13 and FourPhonon 1.3, with our own scripts for the force constants", "known_error": "In our test of r²SCAN near 300 K on 7 crystals with such strongly damped phonons, it was typically a factor of 1.4 from the measured value, and mostly too low."}, "notes": ["The conductivity is a mean over directions, for the perfect lattice as it is at 0 K, whether or not that survives to this temperature.", "The force constants were fitted to the forces in 50 randomly displaced supercells, with Born charges found by perturbation theory with r²SCAN.", "The strongest bonds set the cubic forces' share, which says little of a loosely held atom.", "The carriers' medians are weighted by the heat that each mode carries, and that of the free path needn't be the product of the other two. These medians follow whichever modes still carry the heat, so more scattering can raise them.", "The carriers' speed along a direction is only its part that way, and the figures that name no direction are of the mean.", "Branches are counted from the lowest at each wavevector.", "The phonons' mesh has 225 wavevectors, and a listed mode's share of the heat is that of all its equivalent wavevectors together. The modes nearest Γ also stand for the longer waves that the mesh misses, so their shares, and those of the lowest frequencies, depend on the mesh.", "Tunnelling between branches is in the conductivity, and is left out of the shares of the heat and of the medians.", "The grains' walls are taken to scatter every phonon. The values by axis within one grain have the bulk crystal's tunnelling.", "An element's sites are numbered in the order in which the structure lists them.", "Wavevectors q are in the reciprocal axes of the conventional cell.", "The remaining notes are on the crystal's structure and ground state.", "The gap in r²SCAN is typically 20 to 30% too narrow, by our tests."], "caution": "Some of these results are doubtful; see the notes after them.", "values": {"conductivity_W_per_m_K": 4.6, "conductivity_by_axis_W_per_m_K": {"a": 3.5, "b": 3.5, "c": 6.9}, "isotopically_pure_conductivity_W_per_m_K": 4.7, "conductivity_in_100_nm_grains_W_per_m_K": 3.3, "conductivity_by_axis_within_one_100_nm_grain_W_per_m_K": {"a": 2.5, "b": 2.5, "c": 5.0}, "frequency_below_which_heat_is_carried_in_100_nm_grains_cm-1": {"50%": 59, "90%": 297}, "percent_of_heat_by_the_lowest_three_branches_in_100_nm_grains": 64, "lattice_thermal_diffusivity_mm2_per_s": 1.6, "isochoric_heat_capacity_MJ_per_m3_K": 2.96, "heat_carriers": {"median_free_path_nm": 35, "median_speed_km_per_s": 2.9, "median_lifetime_ps": 11, "percent_of_heat_capacity_that_carries_half_the_heat": 0.65}, "heat_carriers_along_the_best_direction": {"median_speed_km_per_s": 2.7, "median_lifetime_ps": 9.5, "percent_of_heat_capacity_that_carries_half_the_heat": 0.44}, "heat_carriers_along_the_worst_direction": {"median_speed_km_per_s": 2.4, "median_lifetime_ps": 11, "percent_of_heat_capacity_that_carries_half_the_heat": 0.27}, "frequency_below_which_heat_is_carried_cm-1": {"50%": 52, "90%": 212}, "percent_of_heat_by_frequency_cm-1": {"0 to 50": 47, "50 to 100": 36, "100 to 150": 4, "150 to 200": 3, "200 to 250": 2, "250 to 300": 2, "300 to 350": 2, "350 to 400": 2, "over 400": 3}, "percent_of_heat_by_branch": {"1": 29, "2": 23, "3": 23, "4": 4, "5": 2, "6": 1, "7 to 84": 19}, "modes_that_carry_the_most_heat": [{"branch": 3, "at": "q = (1/5, 0, 1/9)", "equivalent_wavevectors": 8, "frequency_cm-1": 53, "speed_km_per_s": 5.1, "lifetime_ps": 16, "percent_of_heat": 6.7}, {"branch": 3, "at": "q = (0, 0, 1/9)", "equivalent_wavevectors": 2, "frequency_cm-1": 44, "speed_km_per_s": 6.2, "lifetime_ps": 37, "percent_of_heat": 5.3}, {"branch": 3, "at": "q = (1/5, 0, 0)", "equivalent_wavevectors": 4, "frequency_cm-1": 36, "speed_km_per_s": 4.2, "lifetime_ps": 21, "percent_of_heat": 3.8}, {"branch": 1, "at": "q = (1/5, 0, 0)", "equivalent_wavevectors": 4, "frequency_cm-1": 22, "speed_km_per_s": 2.7, "lifetime_ps": 46, "percent_of_heat": 3.3}, {"branch": 2, "at": "q = (1/5, 0, 1/9)", "equivalent_wavevectors": 8, "frequency_cm-1": 34, "speed_km_per_s": 3.1, "lifetime_ps": 20, "percent_of_heat": 3.2}, {"branch": 1, "at": "q = (1/5, 0, 1/9)", "equivalent_wavevectors": 8, "frequency_cm-1": 32, "speed_km_per_s": 2.9, "lifetime_ps": 23, "percent_of_heat": 3.2}, {"branch": 1, "at": "q = (1/5, 1/5, 1/9)", "equivalent_wavevectors": 8, "frequency_cm-1": 24, "speed_km_per_s": 2.5, "lifetime_ps": 33, "percent_of_heat": 3.1}, {"branch": 1, "at": "q = (2/5, 1/5, 1/9)", "equivalent_wavevectors": 16, "frequency_cm-1": 41, "speed_km_per_s": 3.4, "lifetime_ps": 11, "percent_of_heat": 2.9}], "heat_capacity_weighted_anharmonic_linewidth_percent_of_frequency": 4.3, "cubic_forces_at_classical_thermal_displacements_percent_of_harmonic": 20, "four_phonon_percent_of_heat_carrying_phonons_scattering": 9, "tunnelling_percent_of_conductivity": 13}, "structure": {"cell": {"a": 8.042, "c": 5.641}, "sites": [["Ge", "4d", 0, 0.5, 0.25], ["Ge", "8h", 0.1479, 0.1674, 0], ["O", "8g", 0.3318, 0.8318, 0.25], ["O", "8h", 0.1023, 0.6203, 0]], "relaxed_in": "r²SCAN", "starting_structure": "a guess, made by putting other elements into another crystal's structure, and relaxing or resizing it with learned potentials"}, "ground_state": {"method": "r²SCAN", "program": "dft", "energy_above_hull_meV_per_atom": 100, "magnetic_order": "none"}, "notes_on_the_results": {"notes": ["The conductivity would be 10% higher without four-phonon scattering, and unchanged in the relaxation-time approximation.", "Our own correction for the longest sound waves, which phono3py's mesh samples poorly, gives 13% of the conductivity.", "Tunnelling isn't calculated again for the mean values without four-phonon scattering, with one isotope of each element and in grains, but is held at 0.61 W/(m K).", "By the fitted force constants, the lowest optical mode at Γ is 79 cm⁻¹, moving the atoms mostly along c, with 88% of its kinetic energy on Ge (82% on Ge2) and 12% on O (11% on O1); and the lowest mode of the waves that double the cell, at M, is 32 cm⁻¹, moving the atoms mostly perpendicular to c, with 78% of its kinetic energy on Ge (45% on Ge2 and 33% on Ge1) and 22% on O (12% on O2). Under 40 cm⁻¹ the fit can be off by tens of cm⁻¹, and can hide a weak instability.", "At 600 K its phonons are strongly damped. Heat then also shifts their frequencies, which is left out, and can change the value by a third or more.", "A separate calculation of its harmonic spectrum, by frozen waves, found no imaginary mode at its own wavevectors.", "The remaining notes are on the crystal's structure and ground state.", "Learned potentials relaxed some other structures of this formula and put them higher, and DFT didn't calculate them, so one may still be lower."]}, "run_times": {"this_property": ["Drawing of randomly displaced supercells: 4 s on 4 vCPUs (Intel Xeon).", "r²SCAN single point, 54 runs: from 10 s (84 atoms, 4 k-points) to 83 s (140 atoms, 2×2×2 k-mesh) on 16 vCPUs (AMD EPYC), summing to 21 min.", "r²SCAN DFPT permittivity and Born charges with their ground state (28 atoms, 48 k-points, further k-points of its own for the field's response): 32 s on 16 vCPUs (AMD EPYC).", "phono3py and FourPhonon, phonon Boltzmann transport with three-phonon scattering and randomly sampled four-phonon processes, after a fit of force constants to given forces (28 atoms, 225 three-phonon q-points): 3.5 min on 16 vCPUs (Intel Xeon).", "Together these used 6.8 vCPU-hours."]}}